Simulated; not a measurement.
{"formula": "KNa2BO3", "space_group": "Pmmn", "property": "Bader charges", "method": {"name": "r²SCAN, with Bader's analysis of the density", "program": "our DFT code", "known_error": "In our tests on over 100 crystals, our DFT code's and VASP's mean charges of an element differed by 0.01 e in the median, and by about 0.3 e at most, in perchlorates, where our DFT code's match a calculation with all the electrons."}, "notes": ["A Bader charge is not an oxidation state: in a salt it's usually smaller, and in an alloy it also counts how the atoms share the space.", "Our own script averages the atoms' charges, and gives any maximum of the density on a bond between two like atoms of a non-metal or metalloid to those atoms.", "The remaining notes are on the crystal's structure and ground state.", "The gap in r²SCAN is typically 20 to 30% too narrow, by our tests."], "values": {"mean_charges_e": {"K": 0.83, "Na": 0.86, "B": 2.37, "O": -1.65}, "mean_basin_volumes_Å3": {"K": 19.8, "Na": 8.2, "B": 1.7, "O": 18.2}}, "structure": {"origin_choice": 2, "cell": {"a": 5.581, "b": 5.983, "c": 5.55}, "sites": [["K", "2a", 0.25, 0.25, 0.0779], ["Na", "4e", 0.25, 0.5208, 0.6255], ["B", "2b", 0.25, 0.75, 0.2041], ["O", "2b", 0.25, 0.75, 0.9558], ["O", "4f", 0.5371, 0.25, 0.6648]], "relaxed_in": "r²SCAN", "starting_structure": "a measured one from the Crystallography Open Database"}, "ground_state": {"method": "r²SCAN", "program": "our DFT code", "energy_above_hull_meV_per_atom": 0, "magnetic_order": "none"}, "run_times": {"this_property": ["Our DFT code, r²SCAN single point with Bader charges (14 atoms, 200 k-points): 18 s on 4 vCPUs (AMD EPYC)."]}}